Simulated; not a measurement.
{"material": "K(110) on IrSi(011) (MnP structure)", "family": "metal films on silicides and a germanide", "design": {"metal": "K(110)", "substrate": "IrSi(011)"}, "interface": "K(110) on IrSi(011) (MnP structure)", "metal_structure": "bcc", "model": "A clean film on a clean face, at 0 K. It is strained to a common cell with at least six of its atoms to a layer, and never to a smaller one or a multiple of that, even where the two lattices match, so it usually meets the face at many different sites. The work of adhesion is the work to part them, or twice the metal's surface energy if that is less. The contact angle follows from it by the Young–Dupré equation.", "method": "r²SCAN+rVV10 with PAW at 450 eV, in the DFT code. The learned potential PET-MAD searched for the face's reconstruction and the film's placing, and DFT relaxed the lowest that it found, with the ceramic's lower half held and the film's outer layers rigid. There is no dipole correction. Each material's crystal and surface energy, and an insulator's band edges, were calculated once beforehand, and aren't among this design's timed runs.", "check_against_measurements": {"summary": "No measurement of wetting was found for these crystals, so the values are unchecked. On insulating oxides and halides, the same method's changes were 0.73 J/m² off, against 0.84 for predicting none.", "properties": {}}, "caution": "Some of these results are doubtful; see the notes after them.", "work_of_adhesion_J_per_m2": 0.26, "work_to_part_J_per_m2": 1.29, "work_to_part_before_sides_relax_J_per_m2": 1.46, "work_to_part_by_PET_MAD_J_per_m2": 1.07, "contact_angle_degrees": 0, "metal_surface_energy_J_per_m2": 0.13, "ceramic_surface_energy_mean_of_both_faces_J_per_m2": 2.0, "first_layer_above_highest_ceramic_atom_angstrom": 2.05, "first_layer_to_nearest_ceramic_atom": {"K–Si": {"least_angstrom": 3.16, "mean_angstrom": 3.39}, "K–Ir": {"least_angstrom": 3.2, "mean_angstrom": 3.26}}, "in_the_top_angstrom_of_a_cell_of_the_bare_face": "2 Si and 4 Ir", "area_angstrom2": 117.1, "film_principal_strains": [0.0435, -0.0588], "angle_as_laid_between_film_shortest_in_plane_bond_and_face_shortest_repeat_degrees": 32.5, "k_mesh": [3, 2, 1], "crystals": ["IrSi is indexed in Pnma, with a = 5.536 Å, b = 3.232 Å, c = 6.268 Å, as DFT relaxed it. It started from the Crystallography Open Database's entry 1527672, which PET-MAD relaxed first."], "structure_relaxed_by_PET_MAD": {"cell_angstrom": [[5.536, 7.052, 0.0], [-11.072, 7.052, 0.0], [0.0, 0.0, 32.111]], "elements": ["Si", "Si", "Si", "Si", "Si", "Si", "Ir", "Ir", "Ir", "Ir", "Ir", "Ir", "Ir", "Ir", "Ir", "Ir", "Ir", "Ir", "Si", "Si", "Si", "Si", "Si", "Si", "Si", "Si", "Si", "Si", "Si", "Si", "Ir", "Ir", "Ir", "Ir", "Ir", "Ir", "Ir", "Ir", "Ir", "Ir", "Ir", "Ir", "Si", "Si", "Si", "Si", "Si", "Si", "Si", "Si", "Si", "Si", "Si", "Si", "Ir", "Ir", "Ir", "Ir", "Ir", "Ir", "Ir", "Ir", "Ir", "Ir", "Ir", "Ir", "Si", "Si", "Si", "Si", "Si", "Si", "K", "K", "K", "K", "K", "K", "K", "K", "K", "K", "K", "K", "K", "K", "K", "K", "K", "K", "K", "K", "K", "K", "K", "K"], "positions_angstrom": [[-6.53, 5.687, 5.501], [-6.53, 12.739, 5.501], [-0.994, 5.687, 5.501], [-1.772, 9.214, 5.5], [-7.308, 9.214, 5.5], [-1.772, 2.162, 5.5], [-5.492, 7.713, 6.12], [0.044, 0.661, 6.12], [0.044, 7.713, 6.12], [-2.808, 11.24, 6.122], [2.728, 4.188, 6.122], [-2.808, 4.188, 6.122], [-5.612, 3.663, 6.328], [-5.612, 10.715, 6.328], [-0.076, 3.663, 6.328], [-2.688, 7.189, 6.325], [-8.224, 7.189, 6.325], [2.848, 7.189, 6.325], [-4.483, 12.761, 6.996], [1.053, 5.709, 6.996], [-4.483, 5.709, 6.996], [-3.817, 9.235, 6.997], [-9.353, 9.235, 6.997], [1.719, 9.235, 6.997], [-1.02, 7.21, 8.15], [-6.556, 7.21, 8.15], [4.516, 7.21, 8.15], [-1.746, 10.736, 8.152], [-7.282, 10.736, 8.152], [-1.746, 3.684, 8.152], [-5.526, 9.244, 8.902], [0.01, 2.192, 8.902], [0.01, 9.244, 8.902], [-8.314, 5.718, 8.902], [2.758, 5.718, 8.902], [-2.778, 5.718, 8.902], [-5.543, 5.233, 9.122], [-5.539, 12.289, 9.12], [-0.003, 5.234, 9.118], [-2.762, 8.757, 9.121], [-8.299, 8.753, 9.126], [2.773, 8.758, 9.118], [-4.5, 7.253, 9.923], [-10.03, 7.246, 9.951], [1.033, 7.253, 9.923], [-3.797, 10.781, 9.928], [1.739, 3.726, 9.926], [-3.805, 3.727, 9.926], [-7.273, 5.234, 11.06], [3.825, 5.228, 11.048], [-1.712, 5.23, 11.038], [-1.051, 8.758, 11.047], [-6.595, 8.756, 11.054], [-1.047, 1.691, 11.042], [-5.472, 10.79, 11.736], [0.055, 3.735, 11.739], [-5.485, 3.736, 11.76], [-2.818, 7.261, 11.755], [-8.359, 7.267, 11.789], [2.709, 7.262, 11.738], [-5.556, 6.732, 11.967], [-5.556, 13.774, 12.001], [-0.016, 6.732, 11.982], [-2.748, 10.263, 11.984], [-8.283, 10.255, 11.979], [-2.744, 3.199, 11.968], [-4.575, 8.766, 12.617], [0.954, 1.736, 12.628], [0.972, 8.779, 12.634], [-3.739, 12.298, 12.704], [1.802, 5.247, 12.618], [-3.732, 5.248, 12.604], [4.597, 11.754, 14.651], [9.079, 15.046, 14.744], [-0.689, 11.984, 14.727], [3.688, 15.438, 14.679], [-3.144, 14.707, 15.245], [-0.814, 18.191, 14.777], [5.708, 10.865, 19.009], [4.608, 6.407, 19.137], [1.969, 13.232, 18.865], [0.813, 8.659, 18.935], [-1.58, 15.766, 19.262], [-2.878, 11.091, 18.87], [3.15, 9.947, 22.863], [7.764, 12.297, 22.863], [-0.54, 12.297, 22.863], [4.073, 14.648, 22.863], [-4.231, 14.648, 22.863], [0.382, 16.998, 22.863], [5.457, 11.122, 26.611], [4.534, 6.421, 26.611], [1.766, 13.473, 26.611], [0.844, 8.771, 26.611], [-1.924, 15.823, 26.611], [-2.847, 11.122, 26.611]]}, "structure_relaxed_by_DFT": {"cell_angstrom": [[5.536, 7.052, 0.0], [-11.072, 7.052, 0.0], [0.0, 0.0, 32.111]], "elements": ["Si", "Si", "Si", "Si", "Si", "Si", "Ir", "Ir", "Ir", "Ir", "Ir", "Ir", "Ir", "Ir", "Ir", "Ir", "Ir", "Ir", "Si", "Si", "Si", "Si", "Si", "Si", "Si", "Si", "Si", "Si", "Si", "Si", "Ir", "Ir", "Ir", "Ir", "Ir", "Ir", "Ir", "Ir", "Ir", "Ir", "Ir", "Ir", "Si", "Si", "Si", "Si", "Si", "Si", "Si", "Si", "Si", "Si", "Si", "Si", "Ir", "Ir", "Ir", "Ir", "Ir", "Ir", "Ir", "Ir", "Ir", "Ir", "Ir", "Ir", "Si", "Si", "Si", "Si", "Si", "Si", "K", "K", "K", "K", "K", "K", "K", "K", "K", "K", "K", "K", "K", "K", "K", "K", "K", "K", "K", "K", "K", "K", "K", "K"], "positions_angstrom": [[-6.53, 5.687, 5.501], [-6.53, 12.739, 5.501], [-0.994, 5.687, 5.501], [-1.772, 9.214, 5.5], [-7.308, 9.214, 5.5], [-1.772, 2.162, 5.5], [-5.492, 7.713, 6.12], [0.044, 0.661, 6.12], [0.044, 7.713, 6.12], [-2.808, 11.24, 6.122], [2.728, 4.188, 6.122], [-2.808, 4.188, 6.122], [-5.612, 3.663, 6.328], [-5.612, 10.715, 6.328], [-0.076, 3.663, 6.328], [-2.688, 7.189, 6.325], [-8.224, 7.189, 6.325], [2.848, 7.189, 6.325], [-4.483, 12.761, 6.996], [1.053, 5.709, 6.996], [-4.483, 5.709, 6.996], [-3.817, 9.235, 6.997], [-9.353, 9.235, 6.997], [1.719, 9.235, 6.997], [-1.02, 7.21, 8.15], [-6.556, 7.21, 8.15], [4.516, 7.21, 8.15], [-1.746, 10.736, 8.152], [-7.282, 10.736, 8.152], [-1.746, 3.684, 8.152], [-5.526, 9.244, 8.902], [0.01, 2.192, 8.902], [0.01, 9.244, 8.902], [-8.314, 5.718, 8.902], [2.758, 5.718, 8.902], [-2.778, 5.718, 8.902], [-5.548, 5.232, 9.123], [-5.546, 12.286, 9.118], [-0.01, 5.232, 9.122], [-2.757, 8.756, 9.128], [-8.296, 8.751, 9.124], [2.778, 8.756, 9.121], [-4.498, 7.253, 9.89], [-10.03, 7.246, 9.91], [1.033, 7.255, 9.886], [-3.8, 10.788, 9.883], [1.736, 3.729, 9.887], [-3.807, 3.73, 9.885], [-7.282, 5.188, 11.052], [3.813, 5.176, 11.037], [-1.729, 5.189, 11.032], [-1.052, 8.707, 11.042], [-6.597, 8.705, 11.046], [-1.052, 1.644, 11.032], [-5.475, 10.74, 11.698], [0.048, 3.694, 11.724], [-5.485, 3.693, 11.738], [-2.833, 7.22, 11.759], [-8.366, 7.224, 11.776], [2.701, 7.211, 11.723], [-5.576, 6.69, 11.91], [-5.569, 13.725, 11.942], [-0.035, 6.685, 11.922], [-2.744, 10.211, 11.916], [-8.283, 10.208, 11.92], [-2.741, 3.153, 11.913], [-4.578, 8.728, 12.578], [0.956, 1.688, 12.564], [0.979, 8.727, 12.58], [-3.754, 12.243, 12.657], [1.784, 5.197, 12.579], [-3.754, 5.196, 12.561], [4.521, 11.872, 14.586], [9.223, 15.231, 14.63], [-0.79, 12.004, 14.64], [3.731, 15.514, 14.607], [-2.965, 14.799, 15.095], [-0.947, 18.37, 14.677], [5.727, 10.927, 18.925], [4.629, 6.391, 19.065], [1.923, 13.238, 18.776], [0.871, 8.656, 18.814], [-1.634, 15.71, 19.212], [-2.852, 11.056, 18.868], [3.161, 9.952, 22.839], [7.775, 12.302, 22.839], [-0.529, 12.302, 22.839], [4.084, 14.653, 22.839], [-4.22, 14.653, 22.839], [0.393, 17.003, 22.839], [5.468, 11.127, 26.588], [4.545, 6.426, 26.588], [1.777, 13.478, 26.588], [0.855, 8.776, 26.588], [-1.913, 15.828, 26.588], [-2.836, 11.127, 26.588]]}, "work_of_adhesion_is_capped": "The calculated work to part is larger than the metal's own work of cohesion, so the work of adhesion is the latter. The work to part is the interface's, and a margin of under about 0.1 J/m² doesn't settle which would break first.", "notes_on_the_results": {"warnings": ["The first layer's atoms have moved sideways against one another by 1.5 Å in rms, so that layer has turned or rearranged under the rest of the film, and the results are for that structure. In PET-MAD this placing takes 1.07 J/m² to part, against a median of 1.06 for all 16."]}, "run_times": ["search of a film's placings with PET-MAD (96 atoms): 56 s on 16 vCPUs (AMD EPYC).", "r²SCAN+rVV10 relaxation of a slab, 5 runs (24 to 96 atoms): 20 to 192 s each on 16 vCPUs (AMD EPYC, Intel Xeon)."]}